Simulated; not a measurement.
{"formula": "PbTc(PO4)2", "space_group": "C2/m", "property": "band gap", "method": {"name": "HSE06, without phonons or spin–orbit coupling", "program": "dft", "known_error": "In our one test on a magnet of a 4d or 5d metal HSE06's gap was about 2 eV wider than the measured one, and in 44 magnetic insulators of 3d metals it missed by 0.7 eV on average."}, "notes": ["Whether the gap is direct is judged in the zone of the magnetic cell, which is twice as large as the crystal's primitive cell and folds its bands.", "Excitations within a partly filled d shell can absorb light far below this gap.", "Spin–orbit coupling, which is left out, may change this gap.", "The remaining notes are on the crystal's structure and ground state.", "r²SCAN can choose the wrong magnetic order, or give one to a crystal that really has none."], "structure": {"cell": {"a": 8.107, "b": 5.237, "c": 7.5, "beta": 93.1}, "sites": [["Pb", "2a", 0, 0, 0], ["Tc", "2c", 0, 0, 0.5], ["P", "4i", 0.3664, 0, 0.7152], ["O", "4i", 0.239, 0, 0.5575], ["O", "4i", 0.303, 0, 0.9005], ["O", "8j", 0.0223, 0.2591, 0.3046]], "relaxed_in": "r²SCAN", "starting_structure": "a calculated one from the Open Quantum Materials Database"}, "values": {"band_gap_eV": 3.29, "gap_type": "indirect", "least_direct_gap_eV": 3.35, "band_gap_with_spin_orbit_eV": null}, "ground_state": {"method": "r²SCAN", "program": "dft", "energy_above_hull_meV_per_atom": 0, "band_gap_eV": 1.89, "band_gap_with_spin_orbit_eV": 1.86, "magnetic_order": "antiferromagnetic"}, "notes_on_the_results": {"notes": ["HSE06 with spin–orbit coupling isn't set up here for magnets. The change that the coupling makes in r²SCAN would leave a gap of 3.26 eV, but what it does to this partly filled shell there needn't hold in HSE06."]}, "run_times": {"this_property": ["HSE06 single point with band energies (24 atoms, 32 k-points, bands at 2 k-points, spin-polarised): 2.0 min on 16 vCPUs (Intel Xeon)."]}}